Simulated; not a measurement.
{"formula": "CuAlS2", "space_group": "I-42d", "property": "the elastic constants, and the bulk, shear and Young's moduli", "method": {"name": "small strains, starting from the crystal as relaxed in RPBE", "program": "our DFT code", "run_in": "RPBE", "as_run": ["Our DFT code strained the relaxed crystal, in RPBE."], "in_general": "The cell is strained slightly along each independent direction, its atoms are relaxed, and the elastic constants are read from the stresses, in the ground state's own method and magnetic order. The moduli are Hill's means for a dense polycrystal at 0 K. They say how a perfect crystal gives at first, and nothing of when it yields or breaks. Our DFT code, VASP or ABINIT gives the forces and stresses, and our own scripts fit the constants to them. Outside our DFT code they also relax the atoms, and they correct VASP's stress for its cutoff."}, "notes": ["Our DFT code strained the relaxed crystal, in RPBE."], "structure": {"cell": {"a": 5.398, "c": 10.64}, "sites": [["Cu", "4a", 0, 0, 0], ["Al", "4b", 0, 0, 0.5], ["S", "8d", 0.2594, 0.25, 0.125]], "relaxed_in": "RPBE", "starting_structure": "a measured one from the Crystallography Open Database"}, "values": {"bulk_modulus_in_GPa": 71, "shear_modulus_in_GPa": 34, "Young's_modulus_in_GPa": 89}, "notes_on_the_results": {"notes": ["Elastic constants in GPa (atoms relaxed under strains of about 1%, x along a and y in the plane of a and b): C₁₁ = 98.7, C₁₂ = 54.5, C₁₃ = 58.1, C₃₃ = 104, C₄₄ = 46.9, C₆₆ = 46.0.", "A polycrystal, by Hill's mean: bulk modulus 71.3 GPa, shear modulus 34.3 GPa, Young's modulus 88.7 GPa, Poisson's ratio 0.29."]}, "run_times": {"this_calculation": ["Our DFT code, RPBE relaxation in a fixed cell for the elastic constants, 4 runs (8 atoms, 147 k-points): from 18 s (5 steps) to 40 s (6 steps) on 4 vCPUs, summing to 1.8 min."]}}